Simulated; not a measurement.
{"material": "amorphous SiO₂/largely crystalline HfO₂ with an oxide layer of Tm, at 3.6×10¹⁴ cations/cm²", "family": "thinner and thicker dipole layers between amorphous silica and largely crystalline hafnia", "design": {"dopant": "Tm", "codopant": null, "share": 50, "cations": 4}, "added_cations_1e14_per_cm2": {"Tm": 3.63}, "method": "Learned potentials made this structure. NEP89 quenched the two films, and PET-MAD relaxed them, and then, with every mass set to 25 u, melted the middle of the stack at 5000 K, held it at 3200 K for 4.5 ps, cooled it to 1400 K in 9 ps and then to 100 K, and relaxed it. r²SCAN in our DFT code at 500 eV (PAW, Γ point, dipole correction) then relaxed it for up to 12 steps, towards 0.12 eV/Å. Atoms tagged 0 stayed where the potentials put them, and those tagged 2 moved as one body. The undoped stacks' and crystalline oxides' values were calculated beforehand in our DFT code, with the same PAW files. A threshold shift is the vacuum step of a blank, which is the same stack with a layer of HfO₂, less this stack's. The learned potential is poor for open 4f shells, so it melted Lu in place of Tm, and only the DFT relaxation tells the two apart. There Tm is trivalent, with its 4f electrons held in the core, so their levels are left out of the gap. The blank's layer has as many cations as this one. What HSE06 adds to the blank is taken from a blank with eight. No cell was tested for whether bonds still join the silica to the hafnia.", "check_against_measurements": "At this dose the method failed its check. With La, Al and Y, mean shifts from the blank were 0.165 V off, where predicting no shift gives 0.166, though the three came out in the measured order. From the stack with no layer, which wasn't the check's zero, they were 0.05 V off. The measured values were interpolated or scaled from other doses, and the other elements and quantities are unchecked at this one. No measured shift was compared for Tm.", "limits": "There is no silicon channel, gate metal or fixed charge, and the layer was put at the interface by hand. The potentials have no explicit long-range electrostatics. PET-MAD's energies favour large dipoles more than r²SCAN's do, so it probably exaggerates differences between layers. The slab's free faces can set its gap. The melt's height is fixed by an assumed volume for each oxide, which the added thickness mostly repeats.", "note": "This is one small glass. Its step scatters from glass to glass by 0.6 to 1.2 V, depending on the layer, so only the mean of many is a prediction. A state's shares are as our DFT code divides it among the atoms, and another division would give other shares.", "caution": "Some of these results are doubtful; see the notes after them.", "zero_of_the_shifts": "The blank only adds HfO₂ to HfO₂, which should shift nothing, yet its vacuum step lies 0.21 ± 0.05 V from that of the stack with no layer, for an unknown cause. So the zero of these shifts is unsure by about that much, and those from the blank were mostly more negative than the measured ones. This layer's mean shift is negative from the blank and positive from the stack with no layer, so the calculation doesn't show which way it moves a threshold.", "threshold_shift_of_all_cells_V": {"mean": -0.012, "standard_error": 0.068, "cells": 128, "mean_from_the_stack_with_no_layer": 0.201}, "r2SCAN": {"vacuum_step_hafnia_less_silica_eV": -1.457, "slab_gap_eV": 3.97, "highest_filled_state_shares": {"Si": 0.0, "O": 0.94, "Hf": 0.06, "Tm": 0.0}, "lowest_empty_state_shares": {"Si": 0.0, "O": 0.39, "Hf": 0.6, "Tm": 0.0}, "threshold_shift_V": -0.074, "largest_force_left_eV_per_angstrom": 0.119, "dopants": {"Tm": {"effective_coordination_number": 5.48, "oxygen_bond_angstrom": 2.229, "share_of_its_oxygens_on_Si": 0.45, "share_of_its_oxygens_on_Hf": 0.65}}, "Si_O_Si_bridges": 41, "oxygens_on_one_Si": 14, "O_O_bonds": 0}, "structure_from_the_learned_potentials": {"cell_angstrom": [10.5, 10.5, 28.0], "elements": "Si O O Si O O O O O O O O O O Si O O O O Si O Si O Si O O O Si O O Si O Si Si O O O O O Si O O Si Si Si Si Si O O O O O O Si Si O O O Si Si Si Si O O O O O O Si Si O O O O Hf O O Hf Hf O O Hf O O O O O Hf Hf O O Hf Hf O O Hf O O O O O Hf O O O Hf Hf Hf O O Hf O O O Hf O O O O O O O O Hf O Hf Hf Hf Hf O O O O O O O O Hf Hf Hf Hf O O O Tm O O O Tm Tm O Tm O O", "tags": "1001111100110100100000001010110110011001000101000001100100111100111110012212212222211111122211212111212122211212122211221122112121112212122211111111111111", "positions_angstrom": [[5.831, 4.978, 9.844], [6.033, 1.217, 6.352], [3.886, 8.082, 8.668], [3.56, 5.164, 11.833], [1.202, 10.4, 11.15], [0.24, 4.929, 12.491], [10.474, 1.002, 9.169], [6.136, 3.347, 9.995], [4.447, 2.524, 8.078], [1.002, 2.716, 5.315], [2.356, 4.552, 10.94], [6.979, 2.186, 13.739], [8.086, 0.843, 8.037], [1.35, 8.087, 9.781], [3.244, 1.565, 8.608], [6.092, 9.52, 7.884], [3.046, 6.368, 12.815], [9.304, 9.105, 8.086], [6.905, 5.936, 6.08], [1.547, 9.244, 5.919], [5.449, 5.414, 8.331], [9.769, 4.477, 8.547], [0.288, 3.91, 7.447], [2.596, 6.413, 6.042], [9.356, 9.099, 16.545], [10.462, 9.365, 5.639], [8.296, 2.936, 11.664], [6.982, 0.121, 7.054], [4.126, 4.149, 12.943], [4.706, 5.626, 10.783], [2.14, 1.703, 5.93], [0.504, 2.638, 11.176], [3.113, 9.795, 15.936], [4.805, 9.402, 8.855], [7.857, 9.764, 5.986], [8.745, 3.349, 9.143], [9.37, 9.579, 10.387], [8.753, 5.523, 7.857], [1.642, 5.239, 5.444], [1.033, 1.339, 10.402], [5.622, 3.816, 6.179], [9.032, 7.354, 6.023], [8.516, 5.862, 6.293], [0.313, 8.646, 15.91], [4.952, 2.414, 6.528], [7.949, 1.635, 12.581], [9.152, 8.893, 6.451], [4.192, 6.049, 6.022], [2.104, 0.169, 5.378], [2.278, 7.878, 5.337], [9.487, 4.816, 5.432], [2.556, 1.778, 10.023], [0.026, 8.184, 12.131], [5.515, 5.344, 6.695], [2.284, 7.912, 8.419], [5.194, 9.699, 10.369], [2.138, 6.531, 7.597], [2.01, 1.713, 7.566], [9.234, 10.49, 8.93], [0.442, 8.999, 10.806], [0.767, 4.258, 11.151], [7.721, 3.663, 10.358], [3.814, 0.082, 8.446], [1.738, 9.137, 7.522], [0.088, 4.977, 9.839], [1.558, 9.535, 15.369], [7.371, 5.306, 10.399], [7.164, 0.592, 11.48], [5.711, 10.365, 11.735], [0.465, 4.179, 5.857], [3.65, 2.209, 5.58], [8.391, 1.441, 17.016], [7.27, 10.086, 22.619], [2.022, 3.075, 22.636], [9.608, 8.493, 18.651], [2.022, 10.08, 22.624], [4.465, 6.572, 22.685], [7.192, 10.381, 17.038], [5.894, 3.075, 21.145], [9.709, 3.079, 22.682], [7.269, 3.082, 22.612], [0.649, 10.08, 21.152], [9.711, 6.582, 22.676], [6.793, 5.566, 16.518], [9.077, 0.61, 13.081], [5.398, 6.32, 19.047], [4.83, 3.066, 18.854], [5.944, 8.528, 14.491], [5.283, 6.855, 17.156], [2.022, 6.582, 22.635], [4.466, 3.07, 22.68], [0.651, 3.082, 21.161], [3.652, 4.843, 18.93], [4.323, 5.03, 16.945], [10.035, 4.83, 20.867], [5.355, 1.394, 14.508], [2.058, 8.328, 20.672], [8.558, 10.137, 18.826], [9.817, 5.207, 16.937], [3.566, 10.035, 19.363], [7.306, 8.33, 20.667], [1.264, 5.709, 17.2], [10.033, 8.331, 20.861], [2.052, 4.148, 18.024], [2.061, 4.832, 20.679], [8.564, 8.33, 22.249], [3.314, 1.323, 22.258], [8.747, 1.776, 18.899], [4.888, 6.818, 14.977], [7.308, 4.838, 20.663], [4.389, 1.038, 18.412], [4.465, 10.072, 22.683], [0.246, 6.433, 19.142], [9.711, 10.08, 22.675], [8.561, 1.33, 22.246], [7.305, 1.331, 20.661], [10.39, 7.448, 14.931], [3.058, 0.57, 16.922], [10.034, 1.333, 20.862], [4.778, 1.323, 20.861], [6.021, 10.443, 18.772], [8.375, 6.933, 18.305], [4.783, 4.826, 20.87], [3.314, 8.322, 22.258], [7.669, 3.478, 18.519], [2.436, 8.662, 18.658], [8.561, 4.83, 22.25], [3.903, 5.06, 14.725], [5.896, 10.076, 21.15], [10.168, 3.155, 19.118], [7.774, 7.797, 14.138], [4.8, 0.829, 12.604], [2.058, 1.335, 20.673], [4.782, 8.324, 20.867], [4.805, 3.236, 15.198], [7.271, 6.581, 22.629], [5.668, 1.348, 16.729], [0.652, 6.581, 21.158], [5.9, 6.576, 21.155], [3.317, 4.823, 22.263], [9.054, 5.001, 18.799], [6.594, 8.312, 16.564], [2.828, 6.639, 18.445], [6.739, 10.347, 14.988], [6.072, 3.584, 16.99], [6.208, 9.022, 12.539], [2.021, 5.557, 15.291], [3.631, 8.529, 16.874], [8.382, 6.874, 16.037], [8.495, 9.184, 12.572], [4.195, 9.958, 14.756], [1.016, 6.581, 13.354], [0.885, 7.913, 17.262], [0.739, 9.736, 19.058]]}, "structure_after_r2SCAN": {"cell_angstrom": [10.5, 10.5, 28.0], "elements": "Si O O Si O O O O O O O O O O Si O O O O Si O Si O Si O O O Si O O Si O Si Si O O O O O Si O O Si Si Si Si Si O O O O O O Si Si O O O Si Si Si Si O O O O O O Si Si O O O O Hf O O Hf Hf O O Hf O O O O O Hf Hf O O Hf Hf O O Hf O O O O O Hf O O O Hf Hf Hf O O Hf O O O Hf O O O O O O O O Hf O Hf Hf Hf Hf O O O O O O O O Hf Hf Hf Hf O O O Tm O O O Tm Tm O Tm O O", "tags": "1001111100110100100000001010110110011001000101000001100100111100111110012212212222211111122211212111212122211212122211221122112121112212122211111111111111", "positions_angstrom": [[5.832, 4.941, 9.834], [6.033, 1.217, 6.352], [3.886, 8.082, 8.668], [3.571, 5.136, 11.86], [1.21, 10.419, 11.156], [0.244, 4.975, 12.485], [10.471, 1.008, 9.181], [6.142, 3.31, 9.964], [4.447, 2.524, 8.078], [1.002, 2.716, 5.315], [2.356, 4.569, 10.953], [6.986, 2.134, 13.763], [8.086, 0.843, 8.037], [1.359, 8.097, 9.787], [3.244, 1.565, 8.608], [6.092, 9.52, 7.884], [3.098, 6.368, 12.823], [9.304, 9.105, 8.086], [6.905, 5.936, 6.08], [1.547, 9.244, 5.919], [5.449, 5.414, 8.331], [9.769, 4.477, 8.547], [0.288, 3.91, 7.447], [2.596, 6.413, 6.042], [9.383, 9.056, 16.595], [10.462, 9.365, 5.639], [8.273, 2.919, 11.666], [6.982, 0.121, 7.054], [4.084, 4.098, 12.975], [4.729, 5.565, 10.809], [2.14, 1.703, 5.93], [0.504, 2.659, 11.185], [3.148, 9.691, 15.986], [4.805, 9.402, 8.855], [7.857, 9.764, 5.986], [8.762, 3.334, 9.14], [9.384, 9.578, 10.396], [8.753, 5.523, 7.857], [1.642, 5.239, 5.444], [1.034, 1.358, 10.409], [5.622, 3.816, 6.179], [9.032, 7.354, 6.023], [8.516, 5.862, 6.293], [0.334, 8.593, 15.963], [4.952, 2.414, 6.528], [7.956, 1.614, 12.588], [9.152, 8.893, 6.451], [4.192, 6.049, 6.022], [2.104, 0.169, 5.378], [2.278, 7.878, 5.337], [9.487, 4.816, 5.432], [2.557, 1.792, 10.021], [0.069, 8.206, 12.159], [5.515, 5.344, 6.695], [2.284, 7.912, 8.419], [5.203, 9.672, 10.376], [2.138, 6.531, 7.597], [2.01, 1.713, 7.566], [9.239, 10.489, 8.935], [0.457, 9.014, 10.816], [0.768, 4.279, 11.153], [7.721, 3.631, 10.342], [3.814, 0.082, 8.446], [1.738, 9.137, 7.522], [0.085, 4.986, 9.838], [1.6, 9.435, 15.394], [7.37, 5.267, 10.382], [7.173, 0.552, 11.514], [5.725, 10.303, 11.755], [0.465, 4.179, 5.857], [3.65, 2.209, 5.58], [8.361, 1.413, 17.072], [7.258, 10.032, 22.68], [2.01, 3.021, 22.697], [9.612, 8.44, 18.708], [2.01, 10.025, 22.685], [4.453, 6.518, 22.746], [7.193, 10.328, 17.071], [5.882, 3.021, 21.205], [9.697, 3.025, 22.743], [7.257, 3.028, 22.673], [0.637, 10.026, 21.213], [9.699, 6.528, 22.737], [6.838, 5.491, 16.568], [9.121, 0.622, 13.069], [5.396, 6.277, 19.1], [4.852, 3.006, 18.911], [5.978, 8.468, 14.511], [5.349, 6.784, 17.198], [2.009, 6.528, 22.695], [4.453, 3.016, 22.741], [0.639, 3.027, 21.222], [3.662, 4.795, 18.982], [4.352, 4.981, 16.999], [10.022, 4.776, 20.928], [5.372, 1.336, 14.535], [2.046, 8.273, 20.733], [8.561, 10.086, 18.869], [9.847, 5.154, 16.987], [3.588, 9.974, 19.442], [7.294, 8.275, 20.728], [1.286, 5.669, 17.243], [10.02, 8.277, 20.922], [2.076, 4.101, 18.05], [2.049, 4.778, 20.74], [8.552, 8.276, 22.31], [3.302, 1.268, 22.318], [8.755, 1.721, 18.953], [4.942, 6.746, 15.01], [7.296, 4.783, 20.724], [4.394, 0.97, 18.47], [4.452, 10.018, 22.744], [0.235, 6.384, 19.198], [9.699, 10.026, 22.736], [8.549, 1.276, 22.307], [7.292, 1.276, 20.722], [10.403, 7.392, 14.989], [3.052, 0.439, 17.004], [10.021, 1.279, 20.923], [4.766, 1.269, 20.922], [6.027, 10.395, 18.813], [8.386, 6.884, 18.334], [4.771, 4.772, 20.93], [3.301, 8.268, 22.319], [7.688, 3.431, 18.592], [2.454, 8.613, 18.724], [8.549, 4.776, 22.31], [3.932, 5.007, 14.775], [5.883, 10.022, 21.211], [10.183, 3.097, 19.178], [7.804, 7.75, 14.17], [4.813, 0.744, 12.65], [2.046, 1.281, 20.734], [4.769, 8.27, 20.928], [4.843, 3.193, 15.227], [7.259, 6.527, 22.689], [5.644, 1.269, 16.752], [0.64, 6.526, 21.218], [5.888, 6.522, 21.216], [3.304, 4.769, 22.324], [9.07, 4.948, 18.844], [6.634, 8.256, 16.584], [2.807, 6.579, 18.548], [6.777, 10.295, 15.001], [6.094, 3.504, 17.039], [6.235, 8.961, 12.55], [2.059, 5.54, 15.33], [3.66, 8.427, 16.93], [8.423, 6.806, 16.058], [8.53, 9.175, 12.621], [4.234, 9.871, 14.816], [1.075, 6.588, 13.398], [0.91, 7.864, 17.31], [0.746, 9.674, 19.123]]}, "notes_on_the_results": {"known_limit": "Where our DFT code holds a lanthanide's 4f shell in the core, it uses pslibrary's PAW files with an added f projector. That projector was set by agreement with VASP, so a repeat in VASP isn't wholly independent. "}, "run_times": ["melt and quench of 2 cells with the learned potential PET-MAD, 64 runs (154 atoms): 1,906 to 5,126 s each on 4 vCPUs (AMD EPYC, Intel Xeon).", "r²SCAN relaxation in our DFT code, 128 runs (154 atoms): 114 to 823 s each on 16 vCPUs (AMD EPYC, Intel Xeon).", "HSE06 single point in our DFT code, 4 runs (154 atoms): 477 to 564 s each on 16 vCPUs (AMD EPYC)."]}